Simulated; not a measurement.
{"material": "amorphous SiO₂/largely crystalline HfO₂ with an oxide layer of 75% Be and 25% Tb", "family": "dipole layers between amorphous silica and largely crystalline hafnia", "design": {"dopant": "Be", "codopant": "Tb", "share": 25}, "added_cations_1e14_per_cm2": {"Be": 5.44, "Tb": 1.81}, "method": "Learned potentials made this structure. NEP89 quenched the two films, and PET-MAD relaxed them, and then, with every mass set to 25 u, melted the middle of the stack at 5000 K, held it at 3200 K for 4.5 ps, cooled it to 1400 K in 9 ps and then to 100 K, and relaxed it. r²SCAN in our DFT code at 500 eV (PAW, Γ point, dipole correction) then relaxed it for up to 12 steps, towards 0.12 eV/Å. Atoms tagged 0 stayed where the potentials put them, and those tagged 2 moved as one body. The undoped stacks' and crystalline oxides' values were calculated beforehand in our DFT code, with the same PAW files. A threshold shift is the vacuum step of a blank, which is the same stack with a layer of HfO₂, less this stack's. The learned potential is poor for open 4f shells, so it melted Y in place of Tb, and only the DFT relaxation tells the two apart. There Tb is trivalent, with its 4f electrons held in the core, so their levels are left out of the gap.", "check_against_measurements": "This method missed its check: for six elements, differences between mean shifts were 0.32 V off, where 0.25 was allowed and predicting no change gives 0.44. That supports a large change's direction, and not its size. The other quantities are unchecked. No measured shift was compared for Be. No measured shift was compared for Tb.", "limits": "There is no silicon channel, gate metal or fixed charge, and the layer was put at the interface by hand. The potentials have no explicit long-range electrostatics. PET-MAD's energies favour large dipoles more than r²SCAN's do, so it probably exaggerates differences between layers. The slab's free faces can set its gap. The melt's height is fixed by an assumed volume for each oxide, which the added thickness mostly repeats.", "note": "This is one small glass. Its step scatters from glass to glass by 0.6 to 1.2 V, depending on the layer, so only the mean of many is a prediction. A state's shares are as our DFT code divides it among the atoms, and another division would give other shares.", "caution": "Some of these results are doubtful; see the notes after them.", "zero_of_the_shifts": "The blank only adds HfO₂ to HfO₂, which should shift nothing, yet its vacuum step lies 0.26 ± 0.05 V from that of the stack with no layer, for an unknown cause. So the zero of these shifts is unsure by about that much, and those from the blank were mostly more negative than the measured ones. This layer's mean shift is negative from the blank and positive from the stack with no layer, so the calculation doesn't show which way it moves a threshold.", "threshold_shift_of_all_cells_V": {"mean": -0.131, "standard_error": 0.073, "cells": 128, "mean_from_the_stack_with_no_layer": 0.133}, "r2SCAN": {"vacuum_step_hafnia_less_silica_eV": -2.359, "slab_gap_eV": 3.846, "highest_filled_state_shares": {"O": 0.94, "Si": 0.04, "Hf": 0.0, "Be": 0.02, "Tb": 0.0}, "lowest_empty_state_shares": {"O": 0.39, "Si": 0.0, "Hf": 0.61, "Be": 0.0, "Tb": 0.0}, "threshold_shift_V": 1.333, "largest_force_left_eV_per_angstrom": 0.089, "dopants": {"Be": {"effective_coordination_number": 2.93, "oxygen_bond_angstrom": 1.541, "share_of_its_oxygens_on_Si": 0.31, "share_of_its_oxygens_on_Hf": 0.62}, "Tb": {"effective_coordination_number": 4.6, "oxygen_bond_angstrom": 2.267, "share_of_its_oxygens_on_Si": 0.4, "share_of_its_oxygens_on_Hf": 0.6}}, "Si_O_Si_bridges": 43, "oxygens_on_one_Si": 10, "O_O_bonds": 0}, "structure_from_the_learned_potentials": {"cell_angstrom": [10.5, 10.5, 28.0], "elements": "O Si O Si O O O O O O Si O Si O O O O Si O Si O O O Si O O Si O O O O Si Si Si O O Si O Si O O O O O O O Si Si Si O Si O Si Si O Si O O O O Si O Si Si O O O O O O Si O O Hf O O O O O O O Hf O O Hf O O Hf Hf Hf Hf O O O O O Hf O O O O O Hf O Hf Hf Hf O Hf O Hf Hf O O O Hf O Hf Hf O O O O Hf O O O O O O Hf O O Hf O O Hf O O Hf Hf O O O O Be O O O O O Be Be Tb Tb Be O Be O Be O", "tags": "10001100010110110101101110011001111100011100111000100111100001000000010011211212221112221112221121211221212112211211211221221222211222112112221111111111111111111", "positions_angstrom": [[1.207, 2.806, 10.581], [8.499, 0.38, 6.462], [6.005, 5.307, 8.055], [9.253, 5.872, 6.998], [5.561, 2.585, 11.796], [7.078, 3.98, 9.93], [2.183, 1.842, 8.243], [8.112, 10.235, 7.906], [0.698, 2.908, 6.323], [6.263, 9.086, 9.566], [9.8, 2.844, 7.17], [10.484, 6.318, 10.565], [0.955, 1.675, 9.393], [5.594, 0.103, 7.436], [1.759, 2.299, 13.274], [4.6, 4.732, 15.262], [1.512, 9.627, 7.912], [5.799, 9.013, 11.135], [10.091, 1.973, 8.506], [9.26, 7.149, 9.861], [4.471, 4.03, 9.94], [7.318, 10.379, 5.45], [6.665, 1.134, 9.704], [4.85, 4.039, 11.533], [7.121, 8.795, 12.11], [7.854, 5.862, 6.165], [1.434, 7.113, 6.148], [7.505, 0.914, 12.253], [2.77, 8.484, 9.856], [1.994, 0.681, 5.883], [9.397, 4.352, 7.536], [8.117, 9.974, 12.708], [8.837, 3.617, 13.432], [0.83, 3.109, 12.122], [0.12, 7.088, 13.149], [4.639, 7.986, 11.542], [5.011, 2.874, 6.248], [5.503, 6.865, 5.947], [4.252, 7.87, 5.955], [7.886, 6.503, 10.508], [2.397, 9.346, 12.382], [0.689, 0.36, 10.264], [9.069, 6.907, 8.261], [4.816, 9.271, 5.239], [9.444, 8.698, 10.076], [2.332, 6.759, 11.752], [7.368, 5.115, 11.104], [2.5, 8.381, 8.304], [2.096, 2.129, 6.639], [8.59, 2.023, 6.44], [2.998, 8.2, 11.444], [5.71, 4.23, 5.666], [5.738, 3.947, 8.931], [0.803, 6.254, 11.978], [8.365, 4.699, 12.323], [6.233, 1.229, 11.28], [0.954, 4.683, 12.417], [1.685, 7.072, 7.768], [0.053, 6.23, 6.03], [9.991, 10.393, 6.156], [1.025, 9.971, 6.382], [5.909, 5.243, 11.829], [6.66, 10.376, 8.618], [6.28, 5.552, 6.454], [3.852, 8.416, 7.422], [5.303, 1.534, 5.366], [3.381, 3.003, 6.214], [5.571, 2.79, 7.792], [1.128, 8.597, 5.553], [9.802, 2.632, 12.536], [5.718, 0.02, 5.813], [2.946, 6.941, 5.462], [9.834, 1.219, 14.924], [2.815, 0.459, 17.898], [6.416, 9.193, 20.941], [9.848, 4.15, 14.633], [3.104, 5.828, 17.081], [6.414, 3.946, 20.942], [7.03, 9.089, 16.643], [8.166, 3.62, 22.753], [8.166, 8.872, 22.754], [4.664, 5.061, 21.236], [4.203, 10.462, 16.299], [3.093, 8.869, 17.938], [10.046, 1.049, 18.636], [9.915, 9.194, 20.937], [1.172, 1.178, 22.701], [8.164, 10.309, 21.228], [8.355, 0.327, 16.032], [2.694, 3.862, 17.968], [10.157, 5.961, 18.545], [9.918, 1.22, 20.746], [4.666, 1.178, 22.7], [2.912, 3.947, 20.943], [9.674, 9.981, 12.268], [8.029, 0.561, 19.016], [4.666, 10.308, 21.228], [6.353, 3.458, 17.917], [1.163, 3.618, 22.761], [5.112, 7.267, 18.475], [2.128, 3.529, 15.951], [6.415, 6.47, 20.751], [2.914, 7.724, 22.332], [6.78, 5.56, 16.498], [2.914, 2.471, 22.328], [3.311, 3.353, 14.304], [9.915, 2.474, 22.329], [0.468, 9.006, 15.006], [2.785, 7.041, 18.652], [1.16, 8.871, 22.755], [1.165, 5.059, 21.235], [6.26, 5.55, 18.496], [4.958, 10.492, 18.888], [2.917, 1.224, 20.74], [3.852, 2.244, 17.999], [5.098, 8.856, 17.245], [4.661, 3.618, 22.756], [6.271, 1.515, 18.644], [0.176, 2.72, 16.073], [9.918, 3.943, 20.942], [8.158, 1.181, 22.698], [7.53, 3.25, 14.358], [1.171, 6.431, 22.704], [1.164, 10.31, 21.227], [6.52, 1.319, 16.496], [2.92, 6.474, 20.748], [2.913, 9.199, 20.946], [9.914, 6.47, 20.751], [8.167, 6.43, 22.706], [8.199, 5.45, 19.097], [6.256, 3.627, 15.838], [6.413, 1.221, 20.742], [4.666, 8.868, 22.754], [6.416, 7.722, 22.333], [9.246, 6.847, 15.342], [0.836, 7.468, 18.299], [9.915, 7.726, 22.33], [4.414, 4.855, 19.119], [1.201, 0.002, 19.122], [6.413, 2.473, 22.326], [8.167, 5.06, 21.233], [4.665, 6.428, 22.71], [9.082, 2.107, 17.159], [10.212, 4.831, 16.919], [1.388, 5.092, 19.13], [4.222, 6.107, 15.97], [4.806, 2.239, 14.916], [7.982, 9.687, 14.318], [3.659, 4.18, 12.569], [5.208, 10.494, 11.51], [9.759, 10.034, 17.208], [10.349, 7.677, 14.506], [9.711, 5.406, 15.579], [7.163, 7.537, 15.15], [0.978, 10.489, 13.45], [0.508, 9.878, 16.249], [1.485, 0.626, 16.363], [5.099, 1.041, 15.815], [1.014, 2.549, 18.111], [10.144, 9.851, 10.695], [4.946, 7.477, 15.731]]}, "structure_after_r2SCAN": {"cell_angstrom": [10.5, 10.5, 28.0], "elements": "O Si O Si O O O O O O Si O Si O O O O Si O Si O O O Si O O Si O O O O Si Si Si O O Si O Si O O O O O O O Si Si Si O Si O Si Si O Si O O O O Si O Si Si O O O O O O Si O O Hf O O O O O O O Hf O O Hf O O Hf Hf Hf Hf O O O O O Hf O O O O O Hf O Hf Hf Hf O Hf O Hf Hf O O O Hf O Hf Hf O O O O Hf O O O O O O Hf O O Hf O O Hf O O Hf Hf O O O O Be O O O O O Be Be Tb Tb Be O Be O Be O", "tags": "10001100010110110101101110011001111100011100111000100111100001000000010011211212221112221112221121211221212112211211211221221222211222112112221111111111111111111", "positions_angstrom": [[1.275, 2.809, 10.494], [8.499, 0.38, 6.462], [6.005, 5.307, 8.055], [9.253, 5.872, 6.998], [5.491, 2.525, 11.754], [7.083, 3.94, 9.908], [2.183, 1.842, 8.243], [8.112, 10.235, 7.906], [0.698, 2.908, 6.323], [6.273, 9.052, 9.514], [9.8, 2.844, 7.17], [10.501, 6.209, 10.462], [0.964, 1.655, 9.362], [5.594, 0.103, 7.436], [1.745, 2.187, 13.159], [4.623, 4.53, 15.116], [1.512, 9.627, 7.912], [5.793, 8.937, 11.065], [10.091, 1.973, 8.506], [9.278, 7.103, 9.845], [4.468, 4.063, 9.92], [7.318, 10.379, 5.45], [6.647, 1.111, 9.71], [4.845, 4.016, 11.5], [7.119, 8.719, 12.03], [7.854, 5.862, 6.165], [1.434, 7.113, 6.148], [7.447, 0.841, 12.247], [2.778, 8.482, 9.851], [1.994, 0.681, 5.883], [9.397, 4.352, 7.536], [8.111, 9.899, 12.612], [8.853, 3.457, 13.264], [0.842, 3.032, 12.019], [0.109, 6.992, 13.004], [4.678, 7.857, 11.453], [5.011, 2.874, 6.248], [5.503, 6.865, 5.947], [4.252, 7.87, 5.955], [7.902, 6.475, 10.515], [2.488, 9.192, 12.396], [0.711, 0.357, 10.271], [9.069, 6.907, 8.261], [4.816, 9.271, 5.239], [9.503, 8.643, 10.049], [2.356, 6.637, 11.639], [7.385, 5.07, 11.067], [2.5, 8.381, 8.304], [2.096, 2.129, 6.639], [8.59, 2.023, 6.44], [3.04, 8.081, 11.4], [5.71, 4.23, 5.666], [5.738, 3.947, 8.931], [0.823, 6.148, 11.865], [8.408, 4.621, 12.24], [6.178, 1.162, 11.268], [0.949, 4.594, 12.355], [1.685, 7.072, 7.768], [0.053, 6.23, 6.03], [9.991, 10.393, 6.156], [1.025, 9.971, 6.382], [5.945, 5.174, 11.843], [6.66, 10.376, 8.618], [6.28, 5.552, 6.454], [3.852, 8.416, 7.422], [5.303, 1.534, 5.366], [3.381, 3.003, 6.214], [5.571, 2.79, 7.792], [1.128, 8.597, 5.553], [9.811, 2.508, 12.342], [5.718, 0.02, 5.813], [2.946, 6.941, 5.462], [9.832, 1.062, 14.732], [2.858, 0.277, 17.646], [6.426, 8.999, 20.659], [9.862, 3.979, 14.459], [3.086, 5.682, 16.8], [6.423, 3.752, 20.66], [7.053, 8.883, 16.454], [8.176, 3.426, 22.471], [8.175, 8.678, 22.472], [4.673, 4.866, 20.954], [4.252, 10.282, 16.045], [3.099, 8.69, 17.646], [10.087, 0.894, 18.395], [9.924, 9.0, 20.655], [1.182, 0.984, 22.418], [8.174, 10.115, 20.945], [8.382, 0.162, 15.887], [2.737, 3.692, 17.739], [10.166, 5.82, 18.27], [9.927, 1.026, 20.464], [4.676, 0.984, 22.418], [2.922, 3.753, 20.661], [9.657, 9.942, 12.173], [8.026, 0.394, 18.722], [4.676, 10.114, 20.946], [6.391, 3.29, 17.698], [1.173, 3.424, 22.478], [5.11, 7.078, 18.217], [2.167, 3.356, 15.757], [6.425, 6.276, 20.469], [2.924, 7.53, 22.05], [6.833, 5.377, 16.246], [2.924, 2.277, 22.046], [3.349, 3.173, 14.139], [9.925, 2.28, 22.046], [0.484, 8.838, 14.855], [2.792, 6.871, 18.381], [1.17, 8.677, 22.472], [1.174, 4.865, 20.953], [6.285, 5.369, 18.217], [4.944, 10.295, 18.653], [2.927, 1.03, 20.458], [3.914, 2.062, 17.744], [5.108, 8.648, 16.962], [4.67, 3.424, 22.474], [6.241, 1.341, 18.385], [0.217, 2.557, 15.848], [9.928, 3.749, 20.659], [8.168, 0.987, 22.416], [7.551, 3.062, 14.16], [1.181, 6.237, 22.422], [1.173, 10.116, 20.945], [6.54, 1.155, 16.268], [2.929, 6.28, 20.466], [2.923, 9.004, 20.664], [9.924, 6.276, 20.468], [8.176, 6.236, 22.424], [8.213, 5.277, 18.831], [6.285, 3.429, 15.63], [6.423, 1.027, 20.46], [4.676, 8.674, 22.472], [6.426, 7.528, 22.05], [9.296, 6.668, 15.227], [0.847, 7.319, 18.051], [9.925, 7.532, 22.048], [4.413, 4.675, 18.834], [1.235, -0.177, 18.861], [6.423, 2.279, 22.044], [8.177, 4.866, 20.951], [4.675, 6.233, 22.428], [9.122, 1.961, 16.947], [10.273, 4.614, 16.714], [1.4, 4.934, 18.861], [4.219, 5.933, 15.718], [4.85, 2.044, 14.671], [8.012, 9.538, 14.2], [3.62, 4.162, 12.49], [5.175, 10.403, 11.472], [9.805, 9.865, 17.022], [10.369, 7.518, 14.384], [9.748, 5.22, 15.402], [7.208, 7.369, 14.89], [1.001, 10.376, 13.336], [0.549, 9.692, 16.085], [1.524, 0.452, 16.108], [5.152, 0.847, 15.546], [1.074, 2.368, 17.897], [10.153, 9.832, 10.63], [4.984, 7.277, 15.467]]}, "notes_on_the_results": {"known_limit": "Where our DFT code holds a lanthanide's 4f shell in the core, it uses pslibrary's PAW files with an added f projector. That projector was set by agreement with VASP, so a repeat in VASP isn't wholly independent. "}, "run_times": ["melt and quench of 2 cells with the learned potential PET-MAD, 64 runs (161 atoms): 2,638 to 6,477 s each on 4 vCPUs (AMD EPYC, Intel Xeon).", "r²SCAN relaxation in our DFT code, 128 runs (161 atoms): 132 to 972 s each on 16 vCPUs (AMD EPYC, Intel Xeon).", "HSE06 single point in our DFT code, 4 runs (161 atoms): 801 to 875 s each on 16 vCPUs (AMD EPYC, Intel Xeon)."]}